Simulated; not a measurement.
{"formula": "FeGe", "space_group": "P6/mmm", "property": "surface energy and work function", "of": {"face": "(0 0 0 1)", "termination": "half a plane of Ge, with Fe3Ge at 2.04 Å beneath it as cut"}, "method": {"name": "r²SCAN on a slab", "program": "dft", "known_error": "In our r²SCAN tests on four faces of Fe and Ni, work functions were 0.25 to 1.0 eV too low, and Fe's mean surface energy matched measurement; other magnets' are untested."}, "notes": ["The slab was started in the crystal's magnetic order, and no other was tried at the face.", "The surface stress is rough: in our test on one face of a metal, it went from 0.8 to 1.9 N/m with the mesh and the thickness.", "The moments are sizes, for each element's outermost atoms, however deep those lie. Each is within a sphere whose radius is about 0.4 of its atom's shortest bond, so a change in that bond at the face changes the value by that alone.", "The cut leaves half of one plane on each side, and a face that ends in a whole plane can have very different values.", "The cut breaks 27.9 Fe–Ge (2.50 Å) bonds per nm², for the two new faces together.", "The slab is bare and stoichiometric. A learned potential (PET-OMat) chose its cut and starting positions, from which r²SCAN relaxed it. A reconstruction may have been missed, and no other thickness was tried.", "The remaining notes are on the crystal's structure and ground state.", "r²SCAN puts the magnetic metals Cr, Fe and Co too low in energy beside many of their compounds, so one that has been made can seem unstable, most of all where that element is among its competing phases.", "r²SCAN can give a metal moments that are too large, or that the real one lacks, and can choose the wrong order."], "caution": "The crystal's structure or ground state is in some doubt; see the notes after the results.", "structure": {"cell": {"a": 4.986, "c": 4.087}, "sites": [["Fe", "3f", 0.5, 0, 0], ["Ge", "1a", 0, 0, 0], ["Ge", "2d", "1/3", "2/3", 0.5]], "relaxed_in": "r²SCAN", "starting_structure": "a calculated one from the Materials Project", "slab": {"atoms": 48, "thickness_A": 16.3, "surface_cell": {"a": 4.99, "b": 8.64, "gamma": 90.0}}}, "values": {"surface_energy_J_per_m2": 1.19, "work_function_eV": 5.05, "tensile_surface_stress_averaged_over_directions_N_per_m": 2.2, "outer_atoms_move_out_from_slab_middle_A": {"Ge": 0.05}, "moment_within_spheres_of_topmost_atoms_μB": {"Fe": 2.47}, "their_moment_within_spheres_in_the_crystal_μB": {"Fe": 2.34}}, "ground_state": {"method": "r²SCAN", "program": "dft", "energy_above_hull_meV_per_atom": 58, "magnetic_order": "antiferromagnetic", "kind_of_order_is_decided_in_this_method": false}, "notes_on_the_results": {"notes": ["Another cut of this face gives 1.13 J/m², as the mean of its two sides.", "The remaining notes are on the crystal's structure and ground state.", "The magnetic order is undecided, since the lowest states are too close to rank with confidence."]}, "run_times": {"this_property": ["The learned potential PET-OMat, first guess at the structure, which DFT may not use (12 atoms): 7 s on 4 vCPUs (AMD EPYC).", "The learned potential PET-OMat, screening and relaxations of candidate slabs, 3 runs (at most 96 atoms): from 54 s (1 face) to 2.1 min (12 faces) on 16 vCPUs, summing to 4.0 min.", "r²SCAN relaxation in a fixed cell, 6 runs (spin-polarised, cell with vacuum): from 31 s (24 atoms, 64 k-points, 4 steps) to 3.6 min (48 atoms, 32 k-points, 4 steps) on 16 vCPUs (AMD EPYC), summing to 11 min.", "r²SCAN single point, 10 runs (spin-polarised): from 12 s (12 atoms, 968 k-points) to 2.8 min (48 atoms, 55 k-points, cell with vacuum) on 16 vCPUs (AMD EPYC), summing to 13 min.", "Together these used 7.5 vCPU-hours.", "These runs were for 6 cuts of its faces together."]}}